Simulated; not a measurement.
{"formula": "CuH10As4O16", "space_group": "P-1", "property": "refractive index and optical absorption", "method": {"name": "r²SCAN+rVV10 by independent particles, moved to HSE06's gap, without excitons, local fields, phonons or spin–orbit coupling", "program": "dft", "known_error": "We have no test on magnets, and in our tests on 54 other crystals with direct gaps over 1.2 eV, it missed the refractive index measured below the gap by 3% on average."}, "notes": ["The onsets share the error of HSE06's gap. In our tests on nine magnetic oxides of copper, HSE06's gap was always wider than the measured one, by 1.4 eV on average.", "The remaining notes are on the crystal's structure and ground state.", "Without a U, the gap in r²SCAN+rVV10 of a compound with moments on an open d shell can be several times too narrow.", "r²SCAN+rVV10 can choose the wrong magnetic order, or give one to a crystal that really has none."], "caution": "Some of these results are doubtful; see the notes after them.", "values": {"refractive_index_at_long_wavelengths": 1.62, "electronic_permittivity": 2.63, "refractive_index_at_589_nm": 1.64, "refractive_index_at_589_nm_by_polarisation": {"at 4° from c": 1.61, "at 38° from b": 1.63, "at 39° from a": 1.67}, "birefringence_at_long_wavelengths": 0.063, "birefringence_at_589_nm": 0.067, "abbe_number": 65, "onset_of_direct_absorption_at_1_per_μm_eV": 4.83, "onset_above_band_gap_eV": 0.23, "onset_of_direct_absorption_at_10_per_μm_eV": 6.11, "direct_absorption_at_589_nm_per_μm": 0, "efficiency_of_an_ideal_solar_cell_0.5_μm_thick_by_direct_absorption_percent": 0.0}, "structure": {"cell": {"a": 5.355, "b": 7.514, "c": 8.103, "alpha": 106.16, "beta": 97.82, "gamma": 93.76}, "sites": [["Cu", "1a", 0, 0, 0], ["H", "2i", 0.0216, 0.4097, 0.2162], ["H", "2i", 0.0961, 0.1098, 0.4272], ["H", "2i", 0.3322, 0.2881, 0.9266], ["H", "2i", 0.4141, 0.9609, 0.3041], ["H", "2i", 0.4347, 0.4598, 0.3446], ["As", "2i", 0.0397, 0.2828, 0.6986], ["As", "2i", 0.4162, 0.8094, 0.7913], ["O", "2i", 0.105, 0.2446, 0.4916], ["O", "2i", 0.115, 0.9035, 0.2757], ["O", "2i", 0.1348, 0.5311, 0.2657], ["O", "2i", 0.1427, 0.79, 0.8664], ["O", "2i", 0.3147, 0.3634, 0.8424], ["O", "2i", 0.3284, 0.1548, 0.0541], ["O", "2i", 0.4101, 0.9752, 0.6825], ["O", "2i", 0.4106, 0.6006, 0.6367]], "relaxed_in": "r²SCAN+rVV10", "starting_structure": "a calculated one from the Materials Project"}, "ground_state": {"method": "r²SCAN+rVV10", "program": "dft", "energy_above_hull_meV_per_atom": 4, "magnetic_order": "antiferromagnetic"}, "notes_on_the_results": {"notes": ["Every transition is moved up by 2.69 eV, which makes the least direct gap 4.65 eV, as in HSE06. The band gap in HSE06 is 4.60 eV, and without phonons nothing is absorbed between the two.", "The transition across r²SCAN+rVV10's least direct gap is forbidden or nearly so: its Kane energy 2|p|²/m is under 0.01 eV. No transition at that point up to 3.0 eV higher has a mean Kane energy of 1 eV.", "Some polarisation reaches 1 per μm at 4.82 eV, but from 4.96 to 5.47 eV none does, and only at 6.30 eV do they all. The first polarisation lies at 7° from a and the last at 36° from c, 82° apart. In between, the strongest absorption falls back to 0.00 per μm, at 5.06 eV.", "Up to 12 eV, the mean ε₂, smoothed, has peaks of 0.16 at 4.9 eV, 0.17 at 5.6 eV, 0.48 at 6.2 eV and 1.7 at 10.1 eV.", "The shift exceeds the gap that it corrects, so the strength of the absorption near the edge is uncertain. Where that absorption is strong, the index is uncertain too, even at long wavelengths. In a magnet one shift for all transitions is crude, and those within an ion's own shell, which colour many such crystals, are missing. Local fields would lower the index and the absorption most for light polarised perpendicular to its chains.", "A weaker band lies below the main absorption, and the onset at 1 per μm may be either's."]}, "run_times": {"this_property": ["HSE06 single point with band energies (62 atoms, 18 k-points, bands at 6 k-points, spin-polarised): 1.8 min on 32 vCPUs (AMD EPYC).", "r²SCAN+rVV10 single point with independent-particle optics, 2 runs (62 atoms, 72 k-points, spin-polarised): 3.5 min (1 k-point for the optics, 80 empty bands) and 79 min (150 empty bands) on 16 vCPUs (AMD EPYC).", "Together these used 23 vCPU-hours."]}}